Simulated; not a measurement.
{"formula": "Hf4C2TeS", "space_group": "P-6m2", "property": "optical response and colour of a metal", "method": {"name": "r²SCAN", "program": "dft", "known_error": "In our tests on 21 metals, its reflectance near 633 nm missed the measured one by 4 percentage points in the median, but by 19 to 28 in copper, TiN and AuAl₂, and in an earlier test by 38 in VN."}, "notes": ["The spectrum is that of independent particles, without local fields or spin–orbit coupling. The free electrons' damping isn't calculated, but taken as 0.1 eV. The transitions between bands are smeared by 0.1 eV, and their lifetimes, which would smooth peaks and dips, are left out.", "A reflectance is a flat surface's at normal incidence, and the colour is that of its mirror reflection in daylight. They and ε are means over polarisations. The film is free-standing and has that mean ε, and the sunlight is AM1.5G. The sphere is far smaller than the wavelength, and a value for a range is a mean over photon energy.", "The lowest plasmon is taken as the first energy at which ε₁ rises through zero with an ε₂ under 2, or under 5 if that zero is sharp. The strongest peak of energy loss can lie far higher. Over 8 eV ε₁ often grazes zero, so the plasmon can be many eV wide, and another zero could have counted. Its energy hasn't been tested against measurement."], "values": {"unscreened_plasma_energy_of_free_electrons_eV": 3.1, "least_unscreened_plasma_energy_over_polarisations_eV": 2.29, "polarisation_of_plasmon_and_onset": "across c", "lowest_plasmon_eV": 20.1, "interband_onset_eV": null, "reflectance_percent": {"450 nm": 36, "550 nm": 45, "633 nm": 54, "650 nm": 55}, "permittivity_at_633_nm": {"ε1": -2.4, "ε2": 14}, "interband_ε2": {"0.5 eV": 43, "0.75 eV": 35, "1 eV": 31, "1.25 eV": 29, "1.5 eV": 25, "2 eV": 13, "3 eV": 9.1, "5 eV": 9.0}, "plasmonic_quality_−ε1/ε2_at_633_nm": 0.18, "colour_CIELAB": {"L*": 74, "a*": 3, "b*": 11, "C*": 11}, "sunlight_absorbed_by_an_opaque_piece_percent": 48, "daylight_through_a_10_nm_film_percent": 38, "width_of_hyperbolic_range_eV": 0.0, "absorption_of_a_small_sphere_in_water_um2_per_um3": {"400 to 700 nm": 20, "700 to 1350 nm": 5.2}, "mean_interband_ε2_from_800_to_2500_nm": 32}, "structure": {"cell": {"a": 3.45, "c": 12.562}, "sites": [["Hf", "2g", 0, 0, 0.3569], ["Hf", "2h", "1/3", "2/3", 0.1707], ["C", "2i", "2/3", "1/3", 0.2649], ["Te", "1a", 0, 0, 0], ["S", "1d", "1/3", "2/3", 0.5]], "relaxed_in": "r²SCAN", "starting_structure": "a calculated one from the Open Quantum Materials Database"}, "ground_state": {"method": "r²SCAN", "program": "dft", "energy_above_hull_meV_per_atom": 26, "magnetic_order": "none"}, "notes_on_the_results": {"notes": ["The free electrons' plasma energy is 3.10 eV (3.4 across c and 2.3 along c). The plasmon is given for light polarised across c, where the crystal conducts best. That polarisation's ε₁ first rises through zero at 0.81 eV, but with an ε₂ of 38 that is too damped to count as a plasmon. The lowest zero that is sharp, or has little loss, is the plasmon at 20.10 eV.", "Up to 8 eV, the mean ε₂ of the transitions between bands has local peaks of 12 at 3.8 eV and 11 at 5.4 eV. For light polarised across c, the ε₂ of the transitions between bands is already over 1 at 0.3 eV, the lowest energy that is looked at, so no onset is given. A clear window, in which it stays under 1 just above the plasmon, is looked for only where the plasmon lies under 5 eV.", "At 633 nm, by axis, ε is −6.9 + 14i across c and 6.5 + 14i along c. Depending on the polarisation, it reflects 60% across c and 43% along c, a contrast of 17 points.", "Between 0.5 and 5 eV, a small sphere of it in water absorbs with its most prominent peak at 3.08 eV, where its cross-section for each volume is 24 μm² per μm³ and ε is 1.9 + 6.8i for the polarisation that absorbs most. By 5 eV that cross-section has risen further, to 31. The sphere's plasmon needs ε₁ near −3.5 and a small ε₂.", "From 1.25 eV to 2.60 eV, ε₁ is negative for one polarisation and positive for another, and that is the widest of several such stretches. But to count as hyperbolic it has to be larger in size than ε₂ in both, and no such range is 0.05 eV wide. Within that stretch it comes nearest at 2.01 eV, where ε is −6.0 + 12i across c and 6.6 + 14i along c."]}, "run_times": {"this_property": ["r²SCAN single point with independent-particle optics (8 atoms, 676 k-points, 128 bands, k·p interpolation between the k-points): 1.7 min on 4 vCPUs (AMD EPYC)."]}}